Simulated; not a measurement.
{"material": "amorphous SiO₂/largely crystalline HfO₂ with an oxide layer of 75% Mo and 25% V", "family": "dipole layers between amorphous silica and largely crystalline hafnia", "design": {"dopant": "V", "codopant": "Mo", "share": 75}, "added_cations_1e14_per_cm2": {"Mo": 5.44, "V": 1.81}, "method": "Learned potentials made this structure. NEP89 quenched the two films, and PET-MAD relaxed them, and then, with every mass set to 25 u, melted the middle of the stack at 5000 K, held it at 3200 K for 4.5 ps, cooled it to 1400 K in 9 ps and then to 100 K, and relaxed it. r²SCAN at 500 eV (PAW, Γ point, dipole correction) then relaxed it for up to 12 steps, towards 0.12 eV/Å. Atoms tagged 0 stayed where the potentials put them, and those tagged 2 moved as one body. The undoped stacks' and crystalline oxides' values were calculated beforehand in the DFT code, with the same PAW files. A threshold shift is the vacuum step of a blank, which is the same stack with a layer of HfO₂, less this stack's.", "check_against_measurements": "This method missed its check: for six elements, differences between mean shifts were 0.32 V off, where 0.25 was allowed and predicting no change gives 0.44. That supports a large change's direction, and not its size. The other quantities are unchecked. No measured shift was compared for Mo. No measured shift was compared for V.", "limits": "There is no silicon channel, gate metal or fixed charge, and the layer was put at the interface by hand. The potentials have no explicit long-range electrostatics. PET-MAD's energies favour large dipoles more than r²SCAN's do, so it probably exaggerates differences between layers. The slab's free faces can set its gap. The melt's height is fixed by an assumed volume for each oxide, which the added thickness mostly repeats.", "note": "This is one small glass. Its step scatters from glass to glass by 0.6 to 1.2 V, depending on the layer, so only the mean of many is a prediction. A state's shares are as the DFT code divides it among the atoms, and another division would give other shares.", "zero_of_the_shifts": "The blank only adds HfO₂ to HfO₂, which should shift nothing, yet its vacuum step lies 0.26 ± 0.05 V from that of the stack with no layer, for an unknown cause. So the zero of these shifts is unsure by about that much, and those from the blank were mostly more negative than the measured ones. This layer's mean shift is negative from the blank and positive from the stack with no layer, so the calculation doesn't show which way it moves a threshold.", "threshold_shift_of_all_cells_V": {"mean": -0.216, "standard_error": 0.086, "cells": 121, "mean_from_the_stack_with_no_layer": 0.033}, "r2SCAN": {"vacuum_step_hafnia_less_silica_eV": -1.05, "slab_gap_eV": 2.275, "highest_filled_state_shares": {"O": 0.95, "Si": 0.0, "Hf": 0.04, "Mo": 0.01, "V": 0.0}, "lowest_empty_state_shares": {"O": 0.27, "Si": 0.02, "Hf": 0.0, "Mo": 0.0, "V": 0.7}, "threshold_shift_V": -0.595, "largest_force_left_eV_per_angstrom": 0.086, "dopants": {"Mo": {"effective_coordination_number": 3.99, "oxygen_bond_angstrom": 1.793, "share_of_its_oxygens_on_Si": 0.0, "share_of_its_oxygens_on_Hf": 0.68}, "V": {"effective_coordination_number": 4.14, "oxygen_bond_angstrom": 1.733, "share_of_its_oxygens_on_Si": 0.33, "share_of_its_oxygens_on_Hf": 0.56}}, "Si_O_Si_bridges": 46, "oxygens_on_one_Si": 4, "O_O_bonds": 0}, "structure_from_the_learned_potentials": {"cell_angstrom": [10.5, 10.5, 31.0], "elements": "O O O O O O Si Si Si O O O Si O Si Si Si Si O O O O O Si O O O Si O O Si O O O Si O O O Si O O Si O O O O O Si Si O Si O O O O O Si O O Si O Si O Si Si Si O O Si O O O O Hf Hf O Hf Hf O O Hf O O O Hf O O O O O O O Hf O Hf O O O O O Hf Hf O O O Hf Hf Hf O Hf O Hf O O O Hf O Hf O O O O O Hf O O O O O Hf O O Hf O Hf O O O Hf O O Hf Hf O O O Mo O O O Mo O O O O O O O O O Mo O O Mo O V O V O O O O O Mo Mo", "tags": "1100110000001101000110000111010110110110110000010000101110000101010101111222211212222121212221212122212221121111211212122121111222121111111122121111111111111111111111111111111", "positions_angstrom": [[0.097, 6.088, 12.25], [3.366, 5.243, 10.944], [2.245, 6.961, 6.128], [9.739, 0.756, 5.341], [0.671, 1.29, 11.224], [7.416, 9.981, 9.972], [4.377, 3.445, 6.909], [8.325, 4.834, 6.69], [2.793, 5.748, 7.056], [3.972, 4.904, 6.277], [1.731, 2.239, 8.979], [9.006, 8.667, 5.669], [5.175, 10.28, 12.233], [4.286, 9.027, 12.72], [6.05, 4.673, 8.917], [8.013, 0.073, 11.373], [5.438, 9.182, 6.745], [8.047, 7.608, 6.466], [8.058, 1.578, 7.112], [2.71, 2.828, 11.427], [3.38, 7.748, 10.703], [2.16, 9.079, 7.878], [0.265, 2.458, 6.918], [9.608, 6.411, 8.7], [4.755, 3.789, 8.469], [7.007, 3.836, 9.935], [2.319, 7.224, 13.17], [0.475, 10.198, 11.376], [3.973, 8.956, 6.07], [8.766, 4.111, 11.902], [6.451, 1.424, 6.99], [8.261, 1.65, 11.011], [1.938, 4.666, 13.212], [10.213, 9.863, 7.548], [9.96, 5.001, 11.273], [0.485, 3.924, 10.602], [1.187, 9.284, 5.471], [5.477, 6.018, 9.661], [3.072, 4.221, 12.167], [9.506, 5.06, 7.802], [9.283, 5.978, 10.184], [1.179, 6.084, 13.466], [5.422, 9.258, 8.388], [1.712, 4.614, 7.528], [3.032, 2.526, 6.795], [6.487, 8.022, 6.339], [5.645, 2.652, 6.278], [3.882, 6.402, 9.913], [9.346, 2.083, 6.252], [3.34, 6.514, 8.369], [2.411, 8.58, 6.343], [6.914, 4.845, 7.536], [6.805, 10.279, 12.461], [8.411, 7.38, 8.075], [0.511, 9.498, 9.951], [9.431, 9.977, 11.891], [1.384, 2.558, 10.537], [0.404, 7.352, 8.472], [8.251, 6.157, 5.752], [1.647, 2.975, 7.55], [6.047, 0.08, 6.186], [2.897, 8.351, 12.168], [5.942, 1.275, 8.522], [7.688, 3.14, 11.212], [10.173, 9.781, 5.927], [5.944, 10.394, 9.389], [8.738, 3.546, 5.768], [4.942, 0.057, 10.65], [0.667, 8.96, 8.492], [4.308, 3.936, 13.202], [1.725, 9.502, 12.142], [4.574, 1.048, 13.073], [5.395, 3.444, 17.137], [2.023, 4.49, 24.126], [9.02, 4.484, 24.133], [0.271, 0.349, 23.835], [0.276, 7.074, 25.228], [7.324, 7.883, 21.501], [1.228, 0.804, 15.591], [7.274, 5.599, 23.848], [8.984, 10.445, 20.14], [7.274, 0.35, 23.842], [5.525, 5.93, 25.659], [0.255, 3.07, 23.644], [3.772, 1.821, 25.228], [3.947, 5.165, 20.39], [2.021, 0.681, 25.645], [6.788, 10.032, 16.502], [5.52, 3.118, 25.612], [1.917, 9.567, 22.018], [2.031, 8.374, 25.591], [3.79, 8.323, 23.639], [0.267, 1.822, 25.227], [8.981, 6.908, 18.1], [3.781, 7.076, 25.227], [1.856, 8.49, 17.933], [9.027, 8.371, 25.605], [5.547, 4.349, 22.098], [2.027, 5.934, 25.651], [2.015, 3.12, 25.594], [5.526, 9.736, 24.123], [0.48, 7.975, 21.544], [9.023, 0.676, 25.652], [3.776, 0.35, 23.833], [5.531, 8.372, 25.602], [7.054, 3.084, 21.465], [5.688, 0.216, 20.407], [5.526, 4.485, 24.135], [0.429, 6.98, 19.581], [1.928, 0.336, 20.37], [9.087, 10.364, 15.073], [3.697, 3.367, 21.422], [5.518, 0.675, 25.65], [7.592, 1.325, 20.587], [0.113, 2.279, 17.705], [7.27, 1.822, 25.235], [5.403, 6.147, 18.392], [9.022, 9.735, 24.125], [2.593, 5.684, 18.227], [9.029, 5.928, 25.656], [3.78, 3.071, 23.646], [9.034, 9.48, 21.918], [3.778, 5.598, 23.843], [0.429, 3.085, 21.505], [7.352, 6.117, 20.363], [5.213, 1.877, 21.419], [8.112, 7.78, 15.431], [9.014, 3.119, 25.61], [7.268, 3.069, 23.65], [2.024, 9.74, 24.119], [9.257, 6.91, 21.499], [0.272, 5.596, 23.842], [3.767, 8.239, 21.582], [10.461, 1.339, 20.558], [9.265, 5.688, 19.697], [8.972, 3.87, 21.803], [3.767, 9.815, 20.255], [5.377, 7.089, 21.196], [9.362, 6.149, 16.157], [5.611, 9.433, 22.066], [0.27, 8.321, 23.642], [7.278, 7.076, 25.234], [5.864, 1.39, 16.836], [7.28, 8.32, 23.644], [7.307, 5.485, 16.286], [9.221, 3.985, 15.717], [5.653, 5.182, 16.83], [8.481, 4.023, 18.682], [7.868, 1.885, 17.097], [5.381, 0.9, 18.611], [2.236, 1.472, 16.757], [2.252, 3.34, 16.764], [2.2, 7.065, 21.58], [0.379, 4.335, 19.924], [1.992, 4.27, 22.094], [6.536, 2.884, 12.309], [0.08, 5.012, 17.521], [2.103, 0.654, 18.348], [3.9, 1.112, 16.182], [0.353, 6.161, 14.816], [8.444, 9.341, 16.225], [7.239, 9.252, 20.015], [2.649, 3.227, 19.469], [9.141, 3.128, 17.267], [9.282, 9.756, 18.077], [5.553, 5.492, 20.049], [6.21, 3.918, 19.795], [5.332, 2.558, 13.445], [0.366, 9.394, 19.968], [2.26, 1.823, 21.588], [10.3, 8.157, 16.45], [6.059, 2.414, 14.897], [4.59, 5.73, 15.644], [1.678, 4.299, 18.331], [0.219, 8.275, 18.239]]}, "structure_after_r2SCAN": {"cell_angstrom": [10.5, 10.5, 31.0], "elements": "O O O O O O Si Si Si O O O Si O Si Si Si Si O O O O O Si O O O Si O O Si O O O Si O O O Si O O Si O O O O O Si Si O Si O O O O O Si O O Si O Si O Si Si Si O O Si O O O O Hf Hf O Hf Hf O O Hf O O O Hf O O O O O O O Hf O Hf O O O O O Hf Hf O O O Hf Hf Hf O Hf O Hf O O O Hf O Hf O O O O O Hf O O O O O Hf O O Hf O Hf O O O Hf O O Hf Hf O O O Mo O O O Mo O O O O O O O O O Mo O O Mo O V O V O O O O O Mo Mo", "tags": "1100110000001101000110000111010110110110110000010000101110000101010101111222211212222121212221212122212221121111211212122121111222121111111122121111111111111111111111111111111", "positions_angstrom": [[0.107, 6.085, 12.333], [3.405, 5.321, 10.966], [2.245, 6.961, 6.128], [9.739, 0.756, 5.341], [0.712, 1.342, 11.222], [7.434, 9.985, 9.965], [4.377, 3.445, 6.909], [8.325, 4.834, 6.69], [2.793, 5.748, 7.056], [3.972, 4.904, 6.277], [1.731, 2.239, 8.979], [9.006, 8.667, 5.669], [5.26, 10.366, 12.27], [4.366, 9.099, 12.711], [6.05, 4.673, 8.917], [8.064, 0.102, 11.346], [5.438, 9.182, 6.745], [8.047, 7.608, 6.466], [8.058, 1.578, 7.112], [2.752, 2.9, 11.428], [3.496, 7.842, 10.632], [2.16, 9.079, 7.878], [0.265, 2.458, 6.918], [9.608, 6.411, 8.7], [4.755, 3.789, 8.469], [7.019, 3.854, 9.935], [2.431, 7.273, 13.017], [0.524, 10.25, 11.355], [3.973, 8.956, 6.07], [8.798, 4.124, 11.894], [6.451, 1.424, 6.99], [8.294, 1.676, 10.954], [2.015, 4.748, 13.248], [10.213, 9.863, 7.548], [9.997, 5.031, 11.303], [0.536, 3.98, 10.611], [1.187, 9.284, 5.471], [5.504, 6.035, 9.636], [3.13, 4.284, 12.184], [9.506, 5.06, 7.802], [9.338, 6.013, 10.205], [1.289, 6.198, 13.449], [5.422, 9.258, 8.388], [1.712, 4.614, 7.528], [3.032, 2.526, 6.795], [6.487, 8.022, 6.339], [5.645, 2.652, 6.278], [3.924, 6.445, 9.898], [9.346, 2.083, 6.252], [3.34, 6.514, 8.369], [2.411, 8.58, 6.343], [6.914, 4.845, 7.536], [6.888, 10.324, 12.463], [8.411, 7.38, 8.075], [0.516, 9.529, 9.938], [9.484, 10.026, 11.884], [1.426, 2.609, 10.541], [0.404, 7.352, 8.472], [8.251, 6.157, 5.752], [1.647, 2.975, 7.55], [6.047, 0.08, 6.186], [3.001, 8.445, 12.089], [5.942, 1.275, 8.522], [7.719, 3.157, 11.201], [10.173, 9.781, 5.927], [5.955, 10.4, 9.395], [8.738, 3.546, 5.768], [4.998, 0.139, 10.685], [0.667, 8.96, 8.492], [4.386, 4.001, 13.202], [1.816, 9.579, 12.075], [4.728, 1.111, 13.196], [6.122, 3.963, 17.301], [2.533, 5.127, 24.43], [9.53, 5.121, 24.436], [0.781, 0.986, 24.138], [0.786, 7.711, 25.532], [7.81, 8.523, 21.811], [1.826, 1.381, 15.842], [7.784, 6.236, 24.151], [9.51, 11.039, 20.415], [7.784, 0.987, 24.145], [6.035, 6.567, 25.962], [0.765, 3.707, 23.947], [4.282, 2.458, 25.531], [4.499, 5.684, 20.634], [2.531, 1.318, 25.948], [7.417, 10.585, 16.713], [6.03, 3.755, 25.916], [2.419, 10.191, 22.312], [2.541, 9.011, 25.894], [4.3, 8.96, 23.943], [0.777, 2.459, 25.53], [9.625, 7.376, 18.403], [4.291, 7.713, 25.531], [2.358, 8.849, 18.273], [9.537, 9.008, 25.908], [6.057, 4.954, 22.394], [2.537, 6.571, 25.954], [2.524, 3.757, 25.897], [6.036, 10.372, 24.427], [0.982, 8.594, 21.869], [9.533, 1.313, 25.956], [4.286, 0.987, 24.136], [6.041, 9.009, 25.906], [7.558, 3.666, 21.782], [6.214, 0.821, 20.673], [6.036, 5.122, 24.439], [0.897, 7.526, 20.005], [2.423, 0.964, 20.673], [9.75, 10.908, 15.33], [4.185, 3.949, 21.74], [6.028, 1.312, 25.954], [8.123, 1.919, 20.908], [0.728, 2.863, 17.952], [7.78, 2.459, 25.538], [5.953, 6.67, 18.645], [9.532, 10.372, 24.429], [3.174, 6.169, 18.569], [9.539, 6.565, 25.96], [4.29, 3.708, 23.95], [9.558, 10.121, 22.207], [4.288, 6.235, 24.146], [0.966, 3.685, 21.79], [7.858, 6.813, 20.625], [5.718, 2.491, 21.665], [8.723, 8.344, 15.634], [9.524, 3.756, 25.914], [7.778, 3.706, 23.953], [2.534, 10.376, 24.423], [9.732, 7.532, 21.903], [0.782, 6.233, 24.145], [4.27, 8.877, 21.884], [10.976, 1.943, 20.826], [9.766, 6.25, 20.141], [9.48, 4.534, 22.025], [4.285, 10.463, 20.563], [5.854, 7.69, 21.477], [9.891, 6.674, 16.396], [6.146, 10.046, 22.356], [0.78, 8.958, 23.946], [7.788, 7.712, 25.538], [6.449, 1.895, 17.055], [7.79, 8.957, 23.948], [7.837, 6.134, 16.492], [9.674, 4.499, 15.976], [6.219, 5.73, 17.068], [9.076, 4.681, 18.856], [8.472, 2.392, 17.414], [6.018, 1.463, 18.847], [2.798, 1.969, 17.081], [2.953, 3.827, 17.113], [2.722, 7.698, 21.897], [0.883, 4.893, 20.164], [2.494, 4.899, 22.381], [6.58, 2.884, 12.31], [0.774, 5.526, 17.623], [2.567, 1.086, 18.627], [4.456, 1.526, 16.565], [0.636, 6.543, 14.844], [9.07, 9.88, 16.461], [7.769, 9.856, 20.298], [3.119, 3.684, 19.823], [9.711, 3.67, 17.531], [9.839, 10.259, 18.332], [6.091, 6.096, 20.341], [6.859, 4.559, 20.102], [5.442, 2.66, 13.534], [0.887, 9.964, 20.246], [2.734, 2.414, 21.972], [10.856, 8.632, 16.736], [6.246, 2.669, 14.954], [5.109, 6.206, 15.898], [2.219, 4.811, 18.605], [0.715, 8.753, 18.564]]}, "run_times": ["melt and quench of 2 cells with the learned potential PET-MAD, 64 runs (175 atoms): 3,344 to 6,126 s each on 4 vCPUs (AMD EPYC, Intel Xeon).", "r²SCAN relaxation, 128 runs (175 atoms): 108 to 1,922 s each on 16 vCPUs (AMD EPYC, Intel Xeon).", "HSE06 single point, 3 runs (175 atoms): 608 to 1,364 s each on 16 vCPUs (AMD EPYC, Intel Xeon)."]}